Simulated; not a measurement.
{"formula": "MgAl2", "space_group": "Fd-3m", "property": "optical response and colour of a metal", "method": {"name": "r²SCAN", "program": "dft", "known_error": "In our tests on 21 metals, its reflectance near 633 nm missed the measured one by 4 percentage points in the median, but by 19 to 28 in copper, TiN and AuAl₂, and in an earlier test by 38 in VN."}, "notes": ["The spectrum is that of independent particles, without local fields or spin–orbit coupling. The free electrons' damping isn't calculated, but taken as 0.1 eV. The transitions between bands are smeared by 0.1 eV, and their lifetimes, which would smooth peaks and dips, are left out.", "A reflectance is a flat surface's at normal incidence, and the colour is that of its mirror reflection in daylight. They and ε are means over polarisations. The film is free-standing and has that mean ε, and the sunlight is AM1.5G. The sphere is far smaller than the wavelength, and a value for a range is a mean over photon energy.", "The lowest plasmon is taken as the first energy at which ε₁ rises through zero with an ε₂ under 2, or under 5 if that zero is sharp. The strongest peak of energy loss can lie far higher. Over 8 eV ε₁ often grazes zero, so the plasmon can be many eV wide, and another zero could have counted. Its energy hasn't been tested against measurement."], "structure": {"origin_choice": 2, "cell": {"a": 7.612}, "sites": [["Mg", "8a", 0.125, 0.125, 0.125], ["Al", "16d", 0.5, 0.5, 0.5]], "relaxed_in": "r²SCAN", "starting_structure": "a calculated one from the Alexandria database"}, "values": {"unscreened_plasma_energy_of_free_electrons_eV": 8.18, "lowest_plasmon_eV": 14.17, "interband_onset_eV": null, "reflectance_percent": {"450 nm": 86, "550 nm": 86, "633 nm": 84, "650 nm": 84}, "permittivity_at_633_nm": {"ε1": -41, "ε2": 31}, "interband_ε2": {"0.5 eV": 126, "0.75 eV": 61, "1 eV": 68, "1.25 eV": 63, "1.5 eV": 47, "2 eV": 28, "3 eV": 7.1, "5 eV": 1.8}, "plasmonic_quality_−ε1/ε2_at_633_nm": 1.3, "colour_CIELAB": {"L*": 94, "a*": -1, "b*": 0, "C*": 1}, "sunlight_absorbed_by_an_opaque_piece_percent": 15, "daylight_through_a_10_nm_film_percent": 10, "absorption_of_a_small_sphere_in_water_um2_per_um3": {"400 to 700 nm": 4.6, "700 to 1350 nm": 1.6}, "mean_interband_ε2_from_800_to_2500_nm": 69}, "ground_state": {"method": "r²SCAN", "program": "dft", "energy_above_hull_meV_per_atom": 1, "magnetic_order": "none"}, "notes_on_the_results": {"notes": ["With the transitions between bands, the lowest plasmon lies at 14.17 eV, where the mean ε₁ rises through zero and ε₂, with the free electrons' part, is 0.05.", "The mean ε₂ of the transitions between bands is already over 1 at 0.3 eV, the lowest energy that is looked at, so no onset is given. A clear window, in which it stays under 1 just above the plasmon, is looked for only where the plasmon lies under 5 eV.", "The absorption of a small sphere of it in water has no strong, clear peak between 0.5 and 5 eV, but rises to 66 μm² per μm³ by 5 eV. The sphere's plasmon needs ε₁ near −3.5 and a small ε₂."]}, "run_times": {"this_property": ["r²SCAN single point with independent-particle optics (6 atoms, 8×8×8 k-mesh, 52 bands, k·p interpolation between the k-points): 23 s on 4 vCPUs (AMD EPYC)."]}}